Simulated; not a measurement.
{"formula": "MgSi2B12", "space_group": "Pnma", "property": "point defect", "of": {"defect": "B vacancy", "site": ["B", "4c", 0.3526, 0.25, 0.3454]}, "method": {"name": "HSE06 supercell at one k-point, with the atoms held where r²SCAN left them after a search in PBEsol, and corrected for its size", "program": "VASP 6.6.1, with our DFT code for the band gap and the permittivities, and pydefect 0.10.1 for the correction"}, "notes": ["VASP then ran HSE06 on six of the defect's structures and on the perfect cell, with the atoms held. Those are the states that were stable in r²SCAN or might become so, and the hybrid hasn't tested any other charge. The valence-band top is the perfect cell's highest level, moved by r²SCAN's step from its k-point to the true top, and the gap of 2.6 eV is HSE06's by our DFT code.", "Each charge's spin was chosen at a k-point that splits degenerate levels, and in PBEsol unless another came close there, so a higher one may be the true one.", "The remaining notes are on the crystal's structure and ground state.", "The gap in r²SCAN is typically 20 to 30% too narrow, by our tests."], "caution": "Some of these results are doubtful; see the notes after them.", "structure": {"cell": {"a": 11.003, "b": 6.113, "c": 8.377}, "sites": [["Mg", "4c", 0.0709, 0.25, 0.1589], ["Si", "4c", 0.0817, 0.25, 0.8679], ["Si", "4c", 0.4155, 0.25, 0.1012], ["B", "4c", 0.1007, 0.25, 0.4454], ["B", "4c", 0.1534, 0.25, 0.6487], ["B", "4c", 0.3526, 0.25, 0.3454], ["B", "4c", 0.403, 0.25, 0.5569], ["B", "8d", 0.1693, 0.5148, 0.9668], ["B", "8d", 0.1728, 0.017, 0.5301], ["B", "8d", 0.2082, 0.5919, 0.1662], ["B", "8d", 0.213, 0.091, 0.3335]], "relaxed_in": "r²SCAN", "starting_structure": "a measured one from the Crystallography Open Database"}, "values": {"host_band_gap_eV": 2.64, "stable_charges": [1, 0, -1, -2], "transition_levels": [{"charges": "+1/0", "above_valence_band_eV": 0.87, "below_conduction_band_eV": 1.77}, {"charges": "0/-1", "above_valence_band_eV": 1.53, "below_conduction_band_eV": 1.11}, {"charges": "-1/-2", "above_valence_band_eV": 2.02, "below_conduction_band_eV": 0.62}]}, "ground_state": {"method": "r²SCAN", "program": "our DFT code", "energy_above_hull_meV_per_atom": 0, "magnetic_order": "none"}, "notes_on_the_results": {"notes": ["Charges from +3 to −3 were calculated, in a supercell of 120 atoms whose images lie 10.4 Å apart. There, at one mean-value k-point, away from Γ, VASP relaxed 21 defect structures with PBEsol, and then, with r²SCAN, the best at each charge that the defect held. A relaxation stops, often at its first step in the second functional, once it is predicted to gain under 4 meV more in the first or 8 meV in the second, and that gain is counted. One that runs out of steps may have up to 50 meV left. The size correction (after Kumagai and Oba) uses a static permittivity of 9.2 to 11.9 by axis. Of three sites it is on the one that is lowest at a charge of +1, by 0.67 and 0.98 eV in PBEsol. Its other charges were started only there, and on another site its levels may differ. Of the eight sites that B has, only three were calculated.", "As the Fermi level rises through the gap, the defect's charge goes from +1 to 0, then −1, then −2. (+1/0) lies 0.87 eV above the valence-band top and 1.77 eV below the conduction-band bottom. (0/−1) lies 1.53 eV above the valence-band top and 1.11 eV below the conduction-band bottom. (−1/−2) lies 2.02 eV above the valence-band top and 0.62 eV below the conduction-band bottom.", "Counting from the valence-band top, the study from r²SCAN's energies, in the same gap, has (+1/0) at 0.91 eV; (0/−1) at 1.57 eV; (−1/−2) at 2.12 eV.", "At a charge of +1, its 5 nearest B (at first 1.78 to 1.86 Å away) move by up to 0.2 Å outwards and 0.2 Å inwards, and its nearest Si (at first 2.16 Å away) moves about 0.4 Å outwards. At a charge of 0, with one unpaired electron and 46% of the atoms' spin on one Si, its 5 nearest B (at first 1.78 to 1.86 Å away) move by up to 0.2 Å outwards and 0.2 Å inwards, and its nearest Si (at first 2.16 Å away) moves about 0.25 Å outwards. At a charge of −1, with two unpaired electrons and 43% of the atoms' spin on one Si and two B, its 5 nearest B (at first 1.78 to 1.86 Å away) move by up to 0.2 Å outwards and 0.1 Å inwards, and its nearest Si (at first 2.16 Å away) moves about 0.25 Å outwards. At a charge of −2, with one unpaired electron and 47% of the atoms' spin on one Si, its 5 nearest B (at first 1.78 to 1.86 Å away) move by under 0.05 Å on average, and its nearest Si (at first 2.16 Å away) moves about 0.35 Å outwards.", "HSE06 often makes so wide a gap too narrow, by a few tenths of an eV or, in the widest, by over 2 eV, so levels may lie further from one edge or both than is given, and one just inside the true gap may be missed."], "on_the_method": {"known_error": "This sort of defect wasn't checked systematically, but donors' levels deeper than 0.1 eV were 0.3 eV from measured ones on average, and anion vacancies' 0.5 eV."}}, "run_times": {"this_property": ["Our DFT code, r²SCAN single point (60 atoms, 16 k-points): 11 s on 4 vCPUs (AMD EPYC).", "Our DFT code, HSE06 single point with band energies (60 atoms, 16 k-points, bands at 4 k-points): 3.1 min on 32 vCPUs (AMD EPYC).", "Our DFT code, r²SCAN single point with band energies (60 atoms, 54 k-points, bands at 4 k-points): 25 s on 16 vCPUs (Intel Xeon).", "Our DFT code, r²SCAN DFPT Γ-point phonons, permittivity and Born charges with their ground state (60 atoms, 36 k-points, further k-points of its own for the field's response): 2.7 min on 16 vCPUs (Intel Xeon).", "pydefect, finite-size charge corrections, 28 runs: 2 to 4 s each on 4 vCPUs, summing to 73 s.", "Its runs, timed or not, include those on the perfect crystal, and the semilocal search for the defect's structures."]}}